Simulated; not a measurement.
{"material": "amorphous SiO₂/largely crystalline HfO₂ with an oxide layer of 75% Dy and 25% Ce", "family": "dipole layers between amorphous silica and largely crystalline hafnia", "design": {"dopant": "Ce", "codopant": "Dy", "share": 75}, "added_cations_1e14_per_cm2": {"Ce": 1.81, "Dy": 5.44}, "method": "Learned potentials made this structure. NEP89 quenched the two films, and PET-MAD relaxed them, and then, with every mass set to 25 u, melted the middle of the stack at 5000 K, held it at 3200 K for 4.5 ps, cooled it to 1400 K in 9 ps and then to 100 K, and relaxed it. r²SCAN in our DFT code at 500 eV (PAW, Γ point, dipole correction) then relaxed it for up to 12 steps, towards 0.12 eV/Å. Atoms tagged 0 stayed where the potentials put them, and those tagged 2 moved as one body. The undoped stacks' and crystalline oxides' values were calculated beforehand in our DFT code, with the same PAW files. A threshold shift is the vacuum step of a blank, which is the same stack with a layer of HfO₂, less this stack's. The learned potential is poor for open 4f shells, so it melted Y in place of Dy, and only the DFT relaxation tells the two apart. There Dy is trivalent, with its 4f electrons held in the core, so their levels are left out of the gap.", "check_against_measurements": "This method missed its check: for six elements, differences between mean shifts were 0.32 V off, where 0.25 was allowed and predicting no change gives 0.44. That supports a large change's direction, and not its size. The other quantities are unchecked. No measured shift was compared for Ce. Measured with Dy alone, in other stacks: about −0.25 V from a 1 nm cap, of which an unknown share reached the interface (Van Elshocht et al., Journal of Vacuum Science and Technology B 27, 209, 2009).", "limits": "There is no silicon channel, gate metal or fixed charge, and the layer was put at the interface by hand. The potentials have no explicit long-range electrostatics. PET-MAD's energies favour large dipoles more than r²SCAN's do, so it probably exaggerates differences between layers. The slab's free faces can set its gap. The melt's height is fixed by an assumed volume for each oxide, which the added thickness mostly repeats.", "note": "This is one small glass. Its step scatters from glass to glass by 0.6 to 1.2 V, depending on the layer, so only the mean of many is a prediction. A state's shares are as our DFT code divides it among the atoms, and another division would give other shares.", "caution": "Some of these results are doubtful; see the notes after them.", "zero_of_the_shifts": "The blank only adds HfO₂ to HfO₂, which should shift nothing, yet its vacuum step lies 0.26 ± 0.05 V from that of the stack with no layer, for an unknown cause. So the zero of these shifts is unsure by about that much, and those from the blank were mostly more negative than the measured ones.", "threshold_shift_of_all_cells_V": {"mean": -0.515, "standard_error": 0.065, "cells": 123, "mean_from_the_stack_with_no_layer": -0.246}, "r2SCAN": {"vacuum_step_hafnia_less_silica_eV": -0.568, "slab_gap_eV": 1.35, "highest_filled_state_shares": {"O": 0.94, "Si": 0.0, "Hf": 0.03, "Dy": 0.02, "Ce": 0.01}, "lowest_empty_state_shares": {"O": 0.04, "Si": 0.0, "Hf": 0.0, "Dy": 0.0, "Ce": 0.96}, "threshold_shift_V": -0.486, "largest_force_left_eV_per_angstrom": 0.666, "dopants": {"Ce": {"effective_coordination_number": 4.64, "oxygen_bond_angstrom": 2.23, "share_of_its_oxygens_on_Si": 0.36, "share_of_its_oxygens_on_Hf": 0.55}, "Dy": {"effective_coordination_number": 5.61, "oxygen_bond_angstrom": 2.279, "share_of_its_oxygens_on_Si": 0.31, "share_of_its_oxygens_on_Hf": 0.69}}, "Si_O_Si_bridges": 44, "oxygens_on_one_Si": 8, "O_O_bonds": 0}, "structure_from_the_learned_potentials": {"cell_angstrom": [10.5, 10.5, 29.0], "elements": "O Si O O O Si Si Si Si O O Si O O Si O O Si O O O Si O O O O O Si Si Si O O O O O Si O Si O Si O O O Si Si O O O Si Si O O Si O Si O O O O O O Si O O Si O O O O O O Si Hf O O Hf O Hf O Hf O O Hf O Hf O O O O O Hf Hf Hf O O Hf O O O Hf O Hf O Hf O O O O Hf Hf Hf Hf O Hf O O O Hf O O O O O Hf O Hf O O O O Hf O O O O Hf O O O O O Hf O O O Dy O Dy O O O Dy Ce O O Dy Ce O Dy Dy O O O O O", "tags": "000101101000011110101101111000110100010111000001100111101000011001010111222211211122221111112221221122221111221112222112212122111112211121222211111111111111111111111", "positions_angstrom": [[9.705, 2.914, 5.198], [5.353, 4.503, 6.609], [2.316, 9.972, 5.722], [5.737, 3.854, 10.619], [0.91, 6.389, 7.538], [9.197, 7.62, 11.989], [5.65, 8.958, 10.74], [0.956, 6.766, 5.939], [2.746, 8.512, 10.653], [6.154, 0.969, 7.804], [7.594, 1.298, 5.636], [10.492, 2.656, 8.348], [0.578, 3.699, 7.253], [6.918, 8.613, 9.81], [4.539, 2.674, 10.916], [1.81, 7.415, 9.917], [2.401, 9.97, 9.988], [9.18, 1.547, 5.974], [5.339, 10.407, 10.169], [6.654, 5.392, 6.229], [0.575, 3.835, 11.766], [2.063, 9.624, 13.552], [1.204, 1.643, 8.726], [1.655, 8.442, 14.62], [6.494, 1.613, 15.502], [5.056, 2.33, 12.417], [8.49, 3.97, 12.088], [7.882, 5.614, 7.235], [3.874, 9.891, 6.259], [2.011, 6.292, 8.724], [2.621, 5.528, 11.964], [6.576, 6.138, 10.022], [5.508, 2.968, 6.092], [8.059, 2.818, 18.259], [10.183, 0.298, 5.625], [0.75, 9.684, 6.188], [4.953, 0.424, 5.556], [7.683, 7.252, 9.507], [9.308, 1.839, 7.573], [1.965, 4.362, 11.072], [10.417, 10.342, 10.221], [3.011, 3.151, 11.117], [0.666, 5.363, 5.116], [6.073, 1.426, 6.238], [3.725, 6.947, 6.421], [9.153, 5.271, 6.39], [5.13, 4.514, 8.23], [1.879, 4.878, 9.509], [9.639, 3.109, 11.343], [10.303, 4.247, 5.931], [4.221, 5.457, 5.964], [9.77, 3.163, 9.709], [1.112, 0.054, 9.16], [9.15, 9.257, 12.164], [6.293, 4.697, 9.34], [3.804, 10.355, 7.823], [9.52, 1.558, 11.883], [2.442, 7.147, 5.485], [4.506, 8.368, 6.184], [0.769, 9.697, 7.821], [0.193, 8.203, 5.722], [6.432, 7.8, 13.33], [6.025, 9.001, 12.309], [7.91, 7.113, 7.885], [4.909, 0.551, 8.773], [3.152, 0.173, 14.095], [7.689, 4.542, 8.456], [4.408, 1.946, 9.468], [3.37, 6.848, 8.018], [2.593, 8.605, 12.29], [9.026, 7.215, 10.391], [10.107, 0.036, 11.806], [0.894, 6.496, 23.446], [0.886, 2.493, 21.878], [0.894, 5.019, 22.062], [4.392, 1.242, 23.458], [9.482, 3.284, 15.522], [4.2, 4.836, 16.431], [2.644, 5.345, 23.878], [1.23, 2.015, 19.708], [0.855, 10.459, 12.828], [9.598, 9.048, 20.274], [6.142, 3.905, 22.352], [6.144, 0.093, 23.884], [0.89, 1.238, 23.457], [7.89, 10.272, 22.063], [6.137, 9.08, 20.249], [7.344, 4.741, 14.785], [2.851, 8.943, 20.359], [6.669, 6.52, 19.559], [7.583, 3.236, 16.271], [4.774, 3.135, 19.076], [7.892, 6.494, 23.448], [4.389, 7.742, 21.87], [0.892, 10.274, 22.056], [7.402, 6.669, 16.147], [2.641, 2.535, 23.832], [7.887, 2.495, 21.872], [4.533, 4.247, 14.437], [10.02, 0.246, 17.976], [6.145, 7.784, 23.826], [7.891, 1.243, 23.456], [4.393, 10.27, 22.069], [2.642, 3.903, 22.356], [9.378, 6.483, 19.476], [5.462, 3.328, 17.209], [2.056, 3.92, 20.136], [7.86, 5.095, 17.363], [6.142, 9.156, 22.354], [9.641, 9.159, 22.342], [7.818, 1.661, 19.808], [0.865, 3.557, 16.263], [3.262, 1.813, 19.235], [4.393, 6.489, 23.453], [2.636, 7.787, 23.823], [9.634, 2.539, 23.834], [7.888, 7.744, 21.863], [0.981, 8.62, 19.66], [1.838, 6.877, 19.129], [9.643, 5.35, 23.876], [4.391, 5.018, 22.063], [1.374, 0.043, 19.105], [9.642, 7.79, 23.813], [0.674, 5.303, 19.546], [4.389, 2.491, 21.873], [2.641, 9.156, 22.348], [7.628, 8.133, 17.482], [9.331, 6.682, 15.468], [0.553, 2.162, 17.788], [6.377, 3.824, 20.199], [7.848, 8.244, 19.506], [9.643, 0.095, 23.874], [6.142, 5.343, 23.876], [4.403, 8.642, 18.176], [6.832, 8.348, 14.807], [7.959, 4.952, 19.326], [2.638, 0.093, 23.877], [5.861, 1.365, 19.375], [7.892, 5.022, 22.06], [0.894, 7.744, 21.859], [6.139, 2.536, 23.827], [9.64, 3.907, 22.357], [9.244, 0.298, 16.188], [2.823, 6.3, 15.945], [10.381, 6.811, 12.655], [4.299, 10.373, 19.534], [0.63, 5.028, 17.578], [6.137, 4.563, 12.963], [1.029, 4.987, 14.705], [0.184, 8.777, 17.762], [4.308, 8.097, 10.456], [9.527, 5.123, 13.875], [2.723, 6.414, 13.827], [8.028, 10.422, 18.584], [9.792, 1.275, 19.889], [7.319, 10.119, 16.291], [4.422, 7.081, 19.371], [7.792, 7.039, 12.718], [0.715, 7.16, 16.374], [4.304, 1.98, 14.579], [4.027, 5.006, 18.558], [5.499, 6.267, 16.49], [5.304, 6.64, 13.299], [9.642, 4.006, 20.219], [2.798, 3.076, 16.029]]}, "structure_after_r2SCAN": {"cell_angstrom": [10.5, 10.5, 29.0], "elements": "O Si O O O Si Si Si Si O O Si O O Si O O Si O O O Si O O O O O Si Si Si O O O O O Si O Si O Si O O O Si Si O O O Si Si O O Si O Si O O O O O O Si O O Si O O O O O O Si Hf O O Hf O Hf O Hf O O Hf O Hf O O O O O Hf Hf Hf O O Hf O O O Hf O Hf O Hf O O O O Hf Hf Hf Hf O Hf O O O Hf O O O O O Hf O Hf O O O O Hf O O O O Hf O O O O O Hf O O O Dy O Dy O O O Dy Ce O O Dy Ce O Dy Dy O O O O O", "tags": "000101101000011110101101111000110100010111000001100111101000011001010111222211211122221111112221221122221111221112222112212122111112211121222211111111111111111111111", "positions_angstrom": [[9.705, 2.914, 5.198], [5.353, 4.503, 6.609], [2.316, 9.972, 5.722], [5.767, 3.824, 10.585], [0.91, 6.389, 7.538], [9.247, 7.687, 11.904], [5.654, 8.983, 10.702], [0.956, 6.766, 5.939], [2.773, 8.528, 10.582], [6.154, 0.969, 7.804], [7.594, 1.298, 5.636], [10.492, 2.656, 8.348], [0.578, 3.699, 7.253], [6.894, 8.627, 9.748], [4.574, 2.625, 10.853], [1.808, 7.431, 9.891], [2.422, 9.987, 9.945], [9.18, 1.547, 5.974], [5.333, 10.445, 10.179], [6.654, 5.392, 6.229], [0.636, 3.875, 11.744], [2.145, 9.65, 13.478], [1.204, 1.643, 8.726], [1.848, 8.428, 14.53], [6.559, 1.539, 15.275], [5.15, 2.086, 12.233], [8.56, 4.037, 11.969], [7.882, 5.614, 7.235], [3.874, 9.891, 6.259], [2.011, 6.292, 8.724], [2.731, 5.577, 11.846], [6.611, 6.126, 10.048], [5.508, 2.968, 6.092], [8.474, 2.686, 17.916], [10.183, 0.298, 5.625], [0.75, 9.684, 6.188], [4.953, 0.424, 5.556], [7.682, 7.272, 9.49], [9.308, 1.839, 7.573], [2.045, 4.379, 11.043], [10.437, 10.356, 10.222], [3.069, 3.154, 11.132], [0.666, 5.363, 5.116], [6.073, 1.426, 6.238], [3.725, 6.947, 6.421], [9.153, 5.271, 6.39], [5.13, 4.514, 8.23], [1.9, 4.86, 9.476], [9.701, 3.132, 11.303], [10.303, 4.247, 5.931], [4.221, 5.457, 5.964], [9.798, 3.2, 9.686], [1.116, 0.059, 9.149], [9.125, 9.312, 12.124], [6.299, 4.7, 9.329], [3.804, 10.355, 7.823], [9.591, 1.606, 11.877], [2.442, 7.147, 5.485], [4.506, 8.368, 6.184], [0.769, 9.697, 7.821], [0.193, 8.203, 5.722], [6.526, 7.865, 13.27], [6.058, 9.043, 12.259], [7.91, 7.113, 7.885], [4.909, 0.551, 8.773], [3.224, 0.206, 13.981], [7.689, 4.542, 8.456], [4.375, 1.962, 9.386], [3.37, 6.848, 8.018], [2.667, 8.654, 12.208], [9.052, 7.291, 10.315], [10.123, 0.064, 11.803], [1.352, 6.358, 23.022], [1.344, 2.356, 21.454], [1.352, 4.881, 21.638], [4.85, 1.104, 23.034], [9.836, 3.294, 15.113], [4.531, 4.743, 16.126], [3.102, 5.207, 23.454], [1.573, 2.039, 19.25], [0.866, 10.433, 12.826], [10.074, 8.957, 19.893], [6.6, 3.767, 21.928], [6.602, -0.045, 23.46], [1.349, 1.1, 23.034], [8.348, 10.134, 21.64], [6.532, 8.932, 19.833], [7.635, 4.723, 14.566], [3.317, 8.832, 19.865], [7.079, 6.366, 19.181], [7.947, 2.982, 15.961], [5.12, 3.175, 18.783], [8.351, 6.356, 23.024], [4.847, 7.604, 21.446], [1.35, 10.136, 21.632], [7.781, 6.56, 15.871], [3.099, 2.397, 23.408], [8.346, 2.357, 21.448], [4.903, 4.192, 14.179], [10.212, 0.312, 17.526], [6.603, 7.647, 23.402], [8.35, 1.105, 23.032], [4.851, 10.132, 21.645], [3.1, 3.765, 21.932], [9.752, 6.385, 19.128], [5.882, 3.397, 16.935], [2.539, 3.904, 19.719], [8.232, 4.948, 17.011], [6.6, 9.019, 21.93], [10.099, 9.021, 21.918], [8.139, 1.541, 19.472], [1.16, 3.565, 15.937], [3.642, 1.821, 18.839], [4.851, 6.352, 23.029], [3.094, 7.65, 23.399], [10.093, 2.401, 23.41], [8.346, 7.607, 21.439], [1.421, 8.743, 19.176], [2.013, 6.976, 18.438], [10.101, 5.212, 23.452], [4.85, 4.88, 21.639], [1.796, 0.113, 18.67], [10.101, 7.652, 23.389], [1.142, 5.359, 19.274], [4.847, 2.353, 21.449], [3.099, 9.018, 21.924], [7.943, 7.998, 17.237], [9.66, 6.663, 15.248], [0.884, 2.113, 17.314], [6.846, 3.665, 19.818], [8.331, 8.128, 19.216], [10.102, -0.043, 23.45], [6.601, 5.205, 23.452], [5.282, 9.159, 17.466], [6.97, 8.348, 14.731], [8.415, 4.817, 18.952], [3.096, -0.045, 23.453], [6.236, 1.338, 18.812], [8.35, 4.884, 21.637], [1.353, 7.606, 21.435], [6.597, 2.398, 23.403], [10.098, 3.769, 21.933], [8.966, 0.69, 16.036], [3.24, 6.341, 15.763], [10.485, 6.909, 12.481], [4.674, 10.403, 19.19], [0.947, 4.918, 17.324], [6.434, 4.711, 12.761], [1.369, 5.14, 14.489], [0.44, 8.924, 17.306], [4.333, 8.103, 10.382], [9.822, 5.133, 13.663], [2.979, 6.555, 13.674], [8.352, 10.253, 18.402], [10.151, 1.222, 19.441], [7.116, 10.035, 16.389], [5.203, 7.202, 18.387], [7.845, 7.064, 12.618], [1.055, 7.08, 16.257], [4.577, 1.913, 14.344], [4.408, 5.061, 18.238], [5.8, 6.352, 16.431], [5.405, 6.693, 13.234], [10.182, 3.916, 19.794], [3.143, 3.18, 15.791]]}, "notes_on_the_results": {"known_limit": "Where our DFT code holds a lanthanide's 4f shell in the core, it uses pslibrary's PAW files with an added f projector. That projector was set by agreement with VASP, so a repeat in VASP isn't wholly independent. "}, "run_times": ["melt and quench of 2 cells with the learned potential PET-MAD, 64 runs (165 atoms): 2,135 to 6,013 s each on 4 vCPUs (AMD EPYC, Intel Xeon).", "r²SCAN relaxation in our DFT code, 128 runs (165 atoms): 300 to 4,334 s each on 16 vCPUs (AMD EPYC, Intel Xeon).", "HSE06 single point in our DFT code, 4 runs (165 atoms): 596 to 1,143 s each on 16 vCPUs (AMD EPYC, Intel Xeon)."]}